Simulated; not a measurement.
{"guest": "Ag", "face": "Rh(111)", "about": "Ag in place of Rh, from the face inwards. That bears on whether it gathers at the face of a growing film of Rh, or is buried in it. The face was cut from the crystal with a = 3.81 Å. In r²SCAN+rVV10 a thinner clean slab has a lower magnetic state, which isn't used.", "method": "Plane-wave PAW DFT in VASP 6.6.1, with its usual datasets at 450 eV. rev-vdW-DF2 made the structures, from the proposals of the learned potential PET-MAD. RPBE, BEEF-vdW and r²SCAN+rVV10 are single points on those, with all lengths scaled to each one's own lattice. The face is an ideal one, in a small cell with no other defect, and energies are electronic unless they say otherwise. The slab is Rh54, 10.9 Å thick with its lowest 18 atoms held, in a cell of 0.56 nm² by 24.5 Å. Its k-mesh is 3×3 for structures and 4×4 shifted for energies, which are extrapolated from a Gaussian smearing of 0.2 eV, and have a dipole correction. The slab's runs have no spin, and each state was tested for a magnet from one start in rev-vdW-DF2. Against rev-vdW-DF2's, lengths are +1.2% in RPBE, +1.2% in BEEF-vdW, -0.3% in r²SCAN+rVV10. The guest is counted from solid Ag, and the atom that it replaces from solid Rh.", "search": "One Rh atom was replaced in each of 3 of its planes. At each site, PET-MAD relaxed 32 starts up to 1.5 Å off the site, and DFT the lowest one or two that stayed within 2.4 Å of it and left the other atoms on theirs. Any structure in which whole planes of the film had slid was set aside, even if lower, since these values are for the unfaulted film. The guest may be lower between the atoms, on top of the face, or where a neighbour has filled the site, none of which is sought here, and nor is any barrier.", "known_errors": ["Our check against measurements, mostly quoted ones, had only lone atoms in pure metals, with no halogen and only two on a lattice site. It added the interstitials' zero-point energies. For the deepest H's energy against the enthalpy of solution in the bulk, in 14 cases (H), rev-vdW-DF2 was off by a mean 0.11 eV (24% of their mean size), and by 21% in the changes between them, which met our mark. The first figure is 42% in RPBE, 52% in BEEF-vdW and 23% in r²SCAN+rVV10. For the face's state against the deepest, beside the enthalpy of segregation, in 15 cases (C, S, Si and H), rev-vdW-DF2 was off by a mean 0.29 eV (23% of their mean size), and by 56% in the changes between them, which missed our mark. The first figure is 25% in RPBE, 25% in BEEF-vdW and 30% in r²SCAN+rVV10. Those on a lattice site were off by 0.70 eV (50%) and 0.75 eV (79%), against measurements that we had marked beforehand as weak.", "In random samples, the differences between a case's states and tops moved by a mean 0.01 eV (1% of their mean size) and at most 0.10 eV, in 174 cases, with two more k-points each way in rev-vdW-DF2. Lone atoms' formation energies then moved by a mean 0.01 eV (1% of their mean size) and at most 0.14 eV, in 171 cases. The Bader charges' grid wasn't tested.", "Our DFT code, a second code with its own datasets, differed on the energies between states and tops by a mean 0.02 eV (1% of their mean size) and at most 0.14 eV, in 122 cases, and in r²SCAN+rVV10 by a mean 0.02 eV (1% of their mean size) and at most 0.15 eV, in 122 cases. It didn't repeat the formation energies.", "On lattice sites, a larger slab moved those differences in rev-vdW-DF2 by a mean 0.11 eV (13% of their mean size) and at most 0.53 eV, in 18 cases, and the formation energies by a mean 0.09 eV (5% of their mean size) and at most 0.59 eV, in 20 cases.", "Between the atoms, a larger slab moved those differences in rev-vdW-DF2 by a mean 0.08 eV (4% of their mean size) and at most 0.37 eV, in 9 cases, and the formation energies by a mean 0.05 eV (4% of their mean size) and at most 0.20 eV, in 9 cases.", "With three times the starts, on the same potential, 1 of 119 states and 1 of 15 tops were new or over 0.05 eV lower."], "sites": [{"site_under_the_outermost_atoms_Å": 0.0, "the_guest_lies": "in the site", "formation_energy_eV": {"rev-vdW-DF2": 0.04, "RPBE": 0.07, "BEEF-vdW": 0.06, "r²SCAN+rVV10": 0.05, "range": "0.03 eV, of values near zero", "signs": "agree"}, "energy_over_that_at_4.3_Å_eV": {"rev-vdW-DF2": -1.15, "RPBE": -1.14, "BEEF-vdW": -1.14, "r²SCAN+rVV10": -1.19, "range": "0.05 eV, 4% of their mean size", "signs": "agree"}, "in_rev-vdW-DF2": {"move_off_the_site_Å": 0.36, "height_over_the_clean_face's_outermost_atoms_Å": 0.36, "nearest_neighbours_Å": {"Rh": [2.76, 2.76, 2.76, 2.76, 2.76, 2.76, 2.94, 2.94, 2.94]}, "bader_charge_e": 0.0, "largest_move_of_a_film_atom_Å": 0.05, "it_and_its_neighbours_Å": "Ag 0.00 0.00 0.36; Rh 2.74 -0.01 -0.01; Rh 1.36 2.37 -0.01; Rh 1.37 -2.37 -0.01; Rh -1.37 -2.37 -0.01; Rh -1.36 2.37 -0.01; Rh -2.74 -0.01 -0.01; Rh 0.00 -1.54 -2.15; Rh 1.33 0.77 -2.15; Rh -1.33 0.77 -2.15"}}, {"site_under_the_outermost_atoms_Å": 2.2, "the_guest_lies": "in the site", "formation_energy_eV": {"rev-vdW-DF2": 1.12, "RPBE": 1.14, "BEEF-vdW": 1.11, "r²SCAN+rVV10": 1.14, "range": "0.03 eV, 3% of their mean size", "signs": "agree"}, "energy_over_that_at_4.3_Å_eV": {"rev-vdW-DF2": -0.07, "RPBE": -0.08, "BEEF-vdW": -0.09, "r²SCAN+rVV10": -0.1, "range": "0.03 eV, of values near zero", "signs": "agree"}, "in_rev-vdW-DF2": {"move_off_the_site_Å": 0.0, "height_over_the_clean_face's_outermost_atoms_Å": -2.16, "nearest_neighbours_Å": {"Rh": [2.72, 2.72, 2.72, 2.72, 2.72, 2.72, 2.72, 2.72, 2.72, 2.72, 2.72, 2.72]}, "bader_charge_e": 0.06, "largest_move_of_a_film_atom_Å": 0.06, "it_and_its_neighbours_Å": "Ag 0.00 0.00 -2.16; Rh 1.36 -2.36 -2.14; Rh 2.72 0.00 -2.14; Rh 1.36 2.36 -2.14; Rh -1.36 -2.35 -2.14; Rh -1.36 2.36 -2.14; Rh -2.72 0.00 -2.14; Rh -1.37 -0.79 0.06; Rh 0.00 1.59 0.06; Rh 1.37 -0.79 0.06; Rh 0.00 -1.58 -4.37; Rh 1.37 0.79 -4.37; Rh -1.37 0.79 -4.37"}}, {"site_under_the_outermost_atoms_Å": 4.3, "the_guest_lies": "in the site", "formation_energy_eV": {"rev-vdW-DF2": 1.19, "RPBE": 1.21, "BEEF-vdW": 1.2, "r²SCAN+rVV10": 1.24, "range": "0.05 eV, 4% of their mean size", "signs": "agree"}, "in_rev-vdW-DF2": {"move_off_the_site_Å": 0.01, "height_over_the_clean_face's_outermost_atoms_Å": -4.33, "nearest_neighbours_Å": {"Rh": [2.73, 2.73, 2.73, 2.73, 2.73, 2.73, 2.74, 2.74, 2.74, 2.74, 2.74, 2.74]}, "bader_charge_e": 0.02, "largest_move_of_a_film_atom_Å": 0.07, "it_and_its_neighbours_Å": "Ag 0.00 0.00 -4.33; Rh -1.36 2.36 -4.33; Rh -2.73 0.00 -4.33; Rh 2.73 0.00 -4.33; Rh 1.36 2.36 -4.33; Rh 1.36 -2.36 -4.33; Rh -1.36 -2.36 -4.33; Rh -1.36 -0.78 -2.08; Rh 0.00 1.57 -2.08; Rh 1.36 -0.78 -2.08; Rh 0.00 -1.57 -6.57; Rh -1.36 0.79 -6.57; Rh 1.36 0.79 -6.57"}}], "run_times": ["rev-vdW-DF2 single points on a crystal at several volumes in VASP, 2 runs (1 atoms): 347 to 361 s each on 16 vCPUs (AMD EPYC).", "RPBE single points on a crystal at several volumes in VASP, 2 runs (1 atoms): 27 to 28 s each on 16 vCPUs (AMD EPYC, Intel Xeon).", "BEEF-vdW single points on a crystal at several volumes in VASP, 2 runs (1 atoms): 242 to 414 s each on 16 vCPUs (AMD EPYC, Intel Xeon).", "r²SCAN+rVV10 single points on a crystal at several volumes in VASP, 2 runs (1 atoms): 82 to 118 s each on 16 vCPUs (AMD EPYC).", "a search with the learned potential PET-MAD, 4 runs (54 atoms): 36 to 54 s each on 16 vCPUs (AMD EPYC).", "rev-vdW-DF2 relaxation of a slab in VASP, with the learned potential PET-MAD choosing the steps, 5 runs (54 atoms): 926 to 1,322 s each on 16 vCPUs (AMD EPYC, Intel Xeon).", "rev-vdW-DF2 single point on a slab in VASP, with Bader's charges by critic2, 4 runs (54 atoms): 610 to 1,159 s each on 16 vCPUs (AMD EPYC, Intel Xeon).", "RPBE, BEEF-vdW and r²SCAN+rVV10 single points on a slab in VASP, 4 runs (54 atoms): 2,144 to 4,784 s each on 16 vCPUs (AMD EPYC, Intel Xeon).", "rev-vdW-DF2 test for spin in VASP, 4 runs (54 atoms): 2,267 to 7,492 s each on 16 vCPUs (AMD EPYC, Intel Xeon)."]}